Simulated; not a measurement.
{"property": "XPS core-level shifts at a defect", "host": "4H-SiC", "formula": "SiC", "space_group": "P6_3mc", "defect": "Al on a site of Si next to Ti on a site of Si", "symbol": "Al_Si–Ti_Si(-1)", "charge": -1, "series": ["Core-level shifts of Al in 4H-SiC", "Core-level shifts of Ti in 4H-SiC", "Core-level shifts of the host's atoms around a guest on a site of Si next to Ti on a site of Si in 4H-SiC"], "method": "Every value is calculated by DFT, and not measured, in the plane-wave PAW program VASP 6.6.1. The cell has 160 sites, on a lattice from r²SCAN in our DFT code, with one mean-value k-point, a cutoff of 410 eV and the PAW files Al_GW, C, Si_GW and Ti_sv. The start is the lowest state of this charge in an earlier search of many sites, shapes and spins, in r²SCAN and HSE06. Its relaxation is in the meta-GGA r²SCAN, as a closed shell. That state's bonds, charges and core levels are used to choose at most three atoms, within 5.5 Å of the defect. On that structure, r²SCAN, the screened hybrid HSE06 and the GGA PBEsol give each one's binding energy as the difference of two total energies (ΔSCF), without and with a whole core hole. Its electron leaves the cell, the valence electrons relax, and the atoms and the other core electrons are held. The hole has no spin, and there is no spin–orbit coupling. Such an energy holds a constant of the PAW file, so only its shift is given, from a reference in the same supercell. Our own code aligns each cell with the perfect one by its far atoms' core levels, and takes out the potential of a charged defect's images, as Kumagai and Oba's point charges (Phys. Rev. B 89, 195205) in the crystal's calculated static permittivity. Bader charges are from critic2, with the smooth valence density summed in the whole density's basins, so they can differ from all-electron ones. The warm-ups start from neutral atoms' density, which in a charged cell draws a harmless warning from VASP's mixer (BRMIX).", "definitions": "A positive shift is to a higher binding energy. It's that between two peaks of one sample, with one Fermi level, in the limit of few defects. A defect that moves the Fermi level also moves all the peaks together, which isn't counted. A charged defect's own potential is counted, with no screening by free carriers or by a nearby defect of the other sign. The initial-state part is from the Kohn–Sham core level in the ground state, and the screening part is the rest, which is negative where the electrons screen the hole better than at the reference. The final state is the one that an SCF with a closed shell reached, and there are no satellites, widths or intensities. Few atoms lie beside a dilute defect, so a shift doesn't show that its peak could be seen. A small v is a vacancy.", "lab_check": "This method missed its lab check, whose mark was a mean miss of 25%. On 36 shifts of a host's atom with one or two known bonds changed, r²SCAN's mean miss was 0.63 eV, or 56% of the measured shifts' mean size (59% in HSE06 and 52% in PBEsol). Of the 34 that were measured at 0.3 eV or more, it gave 33 the right sign and 1 almost no shift, but it gave the smaller shift of Si–H in silicon the wrong sign. All are lines of O, C, Si, Ge or As, so no metal's line was checked, and none was measured at a lone defect in a bulk crystal. They are of the same bond at a surface, at an interface or in a film, where its strain, screening and charge differ. Our shift was too large in 13 of the 14 where our defect was charged (mostly O–H), and too small in 15 of the 22 where it was neutral. On 6 shifts between two forms of a guest, mostly in heavily doped or implanted samples, r²SCAN's mean miss was 2.55 eV (89%), with every sign right. Most of that miss is from two shifts in SiO₂ between forms of opposite charge, which it made about 2.5 times too large.", "known_error": "In our tests in r²SCAN, a cell about twice as large moved 35 shifts at 16 charged defects by a mean 0.02 eV (1.5% of their mean size) and at most 0.08, and 12 shifts at 6 neutral ones by a mean 0.04 eV (6%) and at most 0.15, at a deep defect in silicon. A cutoff of 600 eV with harder PAW files for the light elements moved 20 shifts by a mean 0.01 eV (0.7%). Like atoms' core levels in the perfect cells differ by up to 0.04 eV, and mostly by under 0.01, so a shift of under 0.1 eV means little. Searching 61 defects again, with three times the random moves, found a lower state at 7 of their 183 stable charges (4%).", "notes": ["In our tests on a few gas molecules, the frozen core of this PAW file for Al put two Al 2p shifts a mean 0.15 eV (12%) off all-electron ΔSCF's in PySCF."], "lines": [{"line": "Al 2p", "atom": "Al1", "which": "the defect's own Al", "neighbours_in_r²SCAN": "4 C at 1.97 to 1.98 Å", "Bader_charge_in_r²SCAN_e": 2.29, "against": "the line of Al_Si(-1) in the same crystal", "shift_eV": {"r²SCAN": 0.08, "HSE06": 0.09, "PBEsol": 0.08}, "agreement_between_methods": "The three methods agree that it's within 0.1 eV of zero. They span 0.01 eV.", "parts_in_r²SCAN_eV": {"initial_state": 0.12, "screening": -0.04}, "alignment_and_images_included_in_r²SCAN_eV": 0.03, "reference_sites_in_r²SCAN": [{"neighbours": "4 C at 1.97 to 1.98 Å", "Bader_charge_e": 2.29}]}, {"line": "Ti 2p", "atom": "Ti2", "which": "the defect's own Ti", "neighbours_in_r²SCAN": "4 C at 1.97 to 2.02 Å", "Bader_charge_in_r²SCAN_e": 1.76, "against": "the line of Ti_Si(0) in the same crystal", "shift_eV": {"r²SCAN": -0.53, "HSE06": -0.53, "PBEsol": -0.52}, "agreement_between_methods": "The three methods agree on the sign. They span 0.01 eV, or 2% of their mean size.", "parts_in_r²SCAN_eV": {"initial_state": -0.54, "screening": 0.01}, "alignment_and_images_included_in_r²SCAN_eV": -0.34, "reference_sites_in_r²SCAN": [{"neighbours": "4 C at 2.00 to 2.02 Å", "Bader_charge_e": 1.77}]}, {"line": "C 1s", "atom": "C5", "which": "the C whose bonds the defect changes most, or one of several such, which is on or near a site of its own, 2.0 Å from the nearest part of the defect", "neighbours_in_r²SCAN": "2 Si at 1.84 Å, 1 Ti at 1.97 Å and 1 Al at 1.98 Å", "Bader_charge_in_r²SCAN_e": -2.51, "against": "the line of C on the same kind of site in the perfect crystal", "shift_eV": {"r²SCAN": -1.38, "HSE06": -1.37, "PBEsol": -1.3}, "shift_from_the_mean_line_of_all_its_sites_eV": {"r²SCAN": -1.35, "HSE06": -1.35, "PBEsol": -1.27}, "agreement_between_methods": "The three methods agree on the sign. They span 0.08 eV, or 6% of their mean size.", "parts_in_r²SCAN_eV": {"initial_state": -1.2, "screening": -0.18}, "alignment_and_images_included_in_r²SCAN_eV": -0.33, "reference_sites_in_r²SCAN": [{"share": 0.5, "neighbours": "4 Si at 1.88 to 1.90 Å", "Bader_charge_e": -2.73, "shift_from_the_mean_eV": -0.03}, {"is_this_atom's": true, "share": 0.5, "neighbours": "4 Si at 1.89 Å", "Bader_charge_e": -2.73, "shift_from_the_mean_eV": 0.03}]}], "structure_in_r²SCAN": {"shape": "One Al lies on a 4-fold site of Si, with 4 C at 1.97 to 1.98 Å. One Ti lies on a 4-fold site of Si, with 4 C at 1.97 to 2.02 Å. Those two atoms are 3.12 Å apart. The site of Si that holds Al is of kind 2 of 2, which has 4 C at 1.89 to 1.90 Å in the perfect crystal. The site of Si that holds Ti is of kind 1 of 2, which has 4 C at 1.88 to 1.89 Å in the perfect crystal.", "largest_force_eV_per_Å": 0.02, "triplet_above_the_closed_shell_at_this_structure_and_k_point_eV": 2.92, "nearest_and_most_shifted_atoms": {"columns": "atom, x, y and z (Å from the defect's middle), Bader charge (e), and initial-state shift (eV; Al 2p, C 1s, Si 2p and Ti 2p) from its own site in the perfect crystal, or for one of the defect's own atoms from its reference", "rows": ["Al1 0.771 0.444 1.282 +2.29 +0.12", "Ti2 -0.771 -0.444 -1.282 +1.76 -0.54", "C3 2.378 -0.489 0.621 -2.79 -1.05", "C4 0.765 2.303 0.621 -2.79 -1.05", "C5 -0.863 -0.499 0.689 -2.51 -1.20", "C6 0.764 0.439 3.265 -2.78 -1.01", "C7 0.882 -1.402 -1.903 -2.53 -0.73", "C8 -0.775 1.468 -1.903 -2.53 -0.73", "C9 -2.432 -1.402 -1.905 -2.53 -0.68", "Si10 -0.775 1.358 -3.762 +2.73 -0.27", "Si11 0.788 -1.349 -3.763 +2.73 -0.27", "Si12 2.291 3.113 1.272 +2.73 -0.46", "Si13 -2.338 -1.349 -3.764 +2.73 -0.26", "Si14 3.844 0.426 1.273 +2.73 -0.45", "Si15 2.314 -2.216 1.273 +2.73 -0.47", "Si16 -0.763 3.111 1.273 +2.73 -0.47", "Si17 0.775 2.259 -1.230 +2.75 -0.47"]}, "references": {"Al_Si(-1)": "One Al lies on a 4-fold site of Si, with 4 C at 1.97 to 1.98 Å. The site of Si that holds Al is of kind 2 of 2, which has 4 C at 1.89 to 1.90 Å in the perfect crystal.", "Ti_Si(0)": "One Ti lies on a 4-fold site of Si, with 4 C at 2.00 to 2.02 Å. The site of Si that holds Ti is of kind 1 of 2, which has 4 C at 1.88 to 1.89 Å in the perfect crystal."}, "primitive_cell_Å": ["3.0779 0.0000 0.0000", "-1.5390 2.6655 0.0000", "0.0000 0.0000 10.0772"], "supercell_matrix": [[0, 4, 0], [2, -1, -1], [-5, -2, 0]], "nearest_image_Å": 12.3}, "run_times": ["r²SCAN relaxation in VASP, with core levels and a triplet's single point, 3 runs (160 atoms): 237 to 411 s each on 16 vCPUs (AMD EPYC, Intel Xeon).", "r²SCAN relaxation of the perfect cell in VASP, with core levels and Bader charges (160 atoms): 369 s on 16 vCPUs (AMD EPYC).", "r²SCAN single point in VASP, and its Bader charges in critic2, 4 runs (160 atoms): 143 to 369 s each on 16 vCPUs (AMD EPYC).", "r²SCAN single points without a core hole and with each, in VASP, from a semilocal warm-up, 4 runs (160 atoms): 347 to 2,288 s each on 16 vCPUs (AMD EPYC, Intel Xeon).", "HSE06 single point without a core hole, in VASP, from a semilocal warm-up, 4 runs (160 atoms): 464 to 800 s each on 16 vCPUs (AMD EPYC).", "HSE06 single point with a core hole, in VASP, from a semilocal warm-up, 7 runs (160 atoms): 462 to 1,158 s each on 16 vCPUs (AMD EPYC, Intel Xeon).", "PBEsol single points without a core hole and with each, in VASP, from a semilocal warm-up, 4 runs (160 atoms): 165 to 424 s each on 16 vCPUs (AMD EPYC, Intel Xeon).", "PBEsol single point without a core hole, in VASP, from a semilocal warm-up (160 atoms): 72 s on 16 vCPUs (AMD EPYC)."]}